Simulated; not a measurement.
{"formula": "Y2Be2SiO7", "space_group": "P-42_1m", "property": "relaxed structure and formation energy", "method": {"name": "r²SCAN", "program": "dft", "known_error": "On oxides and halides in our tests, it missed measured formation enthalpies by 0.07 eV per atom and volumes by 1% on average. Its competing phases and elements may have used one too. Put on one zero, their energies agreed within 0.13 meV per atom in nine of ten, but about one magnetic run in fifty ended in another state."}, "notes": ["A learned potential took the relaxation's first steps, and DFT finished it. No distortion of lower symmetry was looked for, except any that an order of spins or orbitals brings, so the crystal may be unstable against one.", "The hull is built from a list of measured and predicted phases of these elements, in the same method. Most of those were relaxed by a learned potential and then loosely by DFT, which in a few left the potential's cell as it was.", "In our tests the cohesive energies of 22 transition metals missed by 0.4 eV per atom on average, and a compound carries its elements' errors in proportion.", "A label such as O1 counts that element's sites, in the structure's order.", "Our list of phases has no other structure of this formula, so none was compared.", "The gap in r²SCAN is typically 20 to 30% too narrow, by our tests."], "values": {"formation_energy_eV_per_atom": -3.448, "energy_above_hull_meV_per_atom": 0, "cohesive_energy_eV_per_atom": 6.81, "band_gap_eV": 5.91, "gap_is_direct": false, "least_direct_gap_eV": 5.94, "density_g_per_cm3": 4.42, "volume_Å3_per_atom": 10.51, "magnetic_order": "none", "dimensions_of_bonding": 3, "is_polar": false, "nearest_neighbours_Å": {"Be–O": 1.56, "Si–O": 1.63, "Y–O": 2.25}, "neighbours": {"Y": "8 O at 2.25 to 2.63 Å", "Be": "4 O (1 at 1.56, 1 at 1.58 and 2 at 1.69 Å) [BeO₄ tetrahedron, angles 102 to 117°]", "Si": "4 O at 1.63 Å [SiO₄ tetrahedron]", "O1": "2 Be at 1.56 Å (129° apart) and 2 Y at 2.25 Å", "O2": "1 Be at 1.58 Å and 3 Y (1 at 2.29 and 2 at 2.39 Å)", "O3": "1 Si at 1.63 Å, 1 Be at 1.69 Å and 2 Y at 2.35 and 2.63 Å"}, "shortest_distances_of_other_pairs_Å": {"Be–Be": 2.82, "Be–Si": 2.83, "Y–Be": 3.01, "Y–Y": 3.28, "Y–Si": 3.61}, "lowest_mixture_of_other_formulas": [{"formula": "Y2SiO5", "space_group": "C2/c", "share_of_atoms": 0.667, "formation_energy_eV_per_atom": -3.656, "structure_is_from": "the Materials Project"}, {"formula": "BeO", "space_group": "P6_3mc", "share_of_atoms": 0.333, "formation_energy_eV_per_atom": -2.978, "structure_is_from": "the Materials Project"}], "energy_above_that_mixture_meV_per_atom": -18}, "measured": ["Measured at an unlisted temperature: a = 7.281 Å and c = 4.755 Å (Neorganicheskie Materialy 38, 72, 2002; COD 1531636). The relaxed volume is 0.1% larger. In the measured cell, the relaxed fractional coordinates put every atom within 0.02 Å of its measured place.", "Measured: density 4280 kg/m³.", "Measured: volume 10.50 Å³/atom (diffraction)."], "structure": {"cell": {"a": 7.285, "c": 4.754}, "sites": [["Y", "4e", 0.1591, 0.6591, 0.4932], ["Be", "4e", 0.3631, 0.8631, 0.0407], ["Si", "2a", 0, 0, 0], ["O", "2c", 0, 0.5, 0.8186], ["O", "4e", 0.3584, 0.8584, 0.7087], ["O", "8f", 0.0814, 0.1626, 0.8007]], "relaxed_in": "r²SCAN", "before_relaxation": {"source": "a measured one from the Crystallography Open Database", "space_group": "P-42_1m", "cell": {"a": 7.281, "c": 4.755}, "sites": [["Y", "4e", 0.1593, 0.6593, 0.4928], ["Be", "4e", 0.3628, 0.8628, 0.0384], ["Si", "2a", 0, 0, 0], ["O", "2c", 0, 0.5, 0.8176], ["O", "4e", 0.3584, 0.8584, 0.7072], ["O", "8f", 0.0817, 0.1621, 0.7995]]}}, "notes_on_the_results": {"notes": ["Through its 8 O, Y shares a face with 1 Y, edges with 4 Y and 3 Be, and corners with 3 Be and 4 Si. Through its 4 O, Be shares edges with 3 Y, and corners with 3 Y, 1 Be (Be–O–Be 129°) and 2 Si. Through its 4 O, Si shares corners with 8 Y and 4 Be.", "The formation energy is relative to hcp Y (ferromagnetic in r²SCAN, unlike the real metal; the moments lower that metal by about 40 meV per Y atom), hcp Be, diamond Si and O₂ molecules.", "The relaxed crystal is itself among the listed phases, one from the Materials Project, and the Materials Project or the COD lists a sample in its space group.", "No moments survive from a start with parallel spins.", "The band gap is indirect, from A to Γ. The least direct gap lies at Γ."]}, "run_times": {"relaxation_and_ground_state": ["r²SCAN single point, 2 runs (24 atoms): 21 s (144 k-points) and 25 s (48 k-points, spin-polarised) on 4 vCPUs (AMD EPYC).", "r²SCAN relaxation (24 atoms, 48 k-points, 4 steps): 11 s on 4 vCPUs (AMD EPYC).", "r²SCAN single point with band energies (24 atoms, 48 k-points, bands at 33 k-points): 8 s on 16 vCPUs (AMD EPYC).", "r²SCAN single point with band energies (24 atoms, 48 k-points, bands at 6 k-points): 14 s on 4 vCPUs (AMD EPYC).", "Together these used 6.9 vCPU-minutes."]}}